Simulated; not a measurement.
{"series": "The ions of MoO2Cl2L (L neutral), in the gas", "what_changes": "the ligand L", "about": "These values are gathered from the members' own records, and the series may have further members that aren't given here. A pair of members is compared in the methods that have both. The methods disagree on it if two put it in opposite orders, each by more than any stated margin, and it's otherwise too close to tell if one is within that margin. Signs are counted likewise. A percentage is null where the mean size is within the margin. Agreement between methods doesn't show that they're right.", "quantities": [{"quantity": "the vertical ionisation energy, in eV", "methods_and_checks": ["Single points in PySCF, in a triple-zeta basis with diffuse functions (quadruple zeta for CCSD(T)), on ωB97X-D3(BJ) structures, with a shared spin–orbit shift and, unless the value is vertical, zero-point energy. A member may never have been made. The check that follows covers only the members that are marked as within it. On 24 measured vertical ionisation energies of transition metals' compounds (d⁰ and d¹⁰ halides and oxides, metallocenes and two carbonyls), ωB97M-V is off by a mean of 0.22 eV (2.3%), which passes the limit of 5% that was set beforehand, as do its trends."], "members": [{"member": "MoO2Cl2(AsH3) (L = AsH3, arsine)", "ωB97M-V": 10.37, "PBE0-D3(BJ)": 10.15, "r²SCAN-D4": 9.98, "B2GP-PLYP-D3(BJ)": 10.18, "CCSD(T)": 10.34}, {"member": "MoO2Cl2(NHMe2) (L = NHMe2, dimethylamine)", "note": "In the reference determinant of B2GP-PLYP-D3(BJ), MoO2Cl2(NHMe2)⁺ at the neutral's structure is a mixture of spins (⟨S²⟩ is 0.99, against 0.75 for a pure doublet), which makes B2GP-PLYP-D3(BJ) less sure.", "ωB97M-V": 10.68, "PBE0-D3(BJ)": 10.39, "r²SCAN-D4": 10.16, "B2GP-PLYP-D3(BJ)": 11.02}, {"member": "MoO2Cl2(NMe3) (L = NMe3, trimethylamine)", "note": "In the reference determinant of B2GP-PLYP-D3(BJ), MoO2Cl2(NMe3)⁺ at the neutral's structure is a mixture of spins (⟨S²⟩ is 1.01, against 0.75 for a pure doublet), which makes B2GP-PLYP-D3(BJ) less sure.", "ωB97M-V": 10.57, "PBE0-D3(BJ)": 10.24, "r²SCAN-D4": 9.97, "B2GP-PLYP-D3(BJ)": 10.91}, {"member": "MoO2Cl2(py) (L = py, pyridine)", "ωB97M-V": 10.41, "PBE0-D3(BJ)": 10.01, "r²SCAN-D4": 9.74, "B2GP-PLYP-D3(BJ)": 10.18}, {"member": "MoO2Cl2(OH2) (L = OH2, aqua)", "note": "In the reference determinant of B2GP-PLYP-D3(BJ), MoO2Cl2(OH2)⁺ at the neutral's structure is a mixture of spins (⟨S²⟩ is 0.98, against 0.75 for a pure doublet), which makes B2GP-PLYP-D3(BJ) less sure.", "ωB97M-V": 11.5, "PBE0-D3(BJ)": 11.24, "r²SCAN-D4": 10.93, "B2GP-PLYP-D3(BJ)": 12.07, "CCSD(T)": 11.68}, {"member": "MoO2Cl2(OMe2) (L = OMe2, dimethyl ether)", "ωB97M-V": 10.96, "PBE0-D3(BJ)": 10.57, "r²SCAN-D4": 10.2, "B2GP-PLYP-D3(BJ)": 10.97}, {"member": "MoO2Cl2(thf) (L = thf, tetrahydrofuran)", "ωB97M-V": 10.75, "PBE0-D3(BJ)": 10.38, "r²SCAN-D4": 10.0, "B2GP-PLYP-D3(BJ)": 10.76}, {"member": "MoO2Cl2(SMe2) (L = SMe2, dimethyl sulfide)", "ωB97M-V": 10.12, "PBE0-D3(BJ)": 9.86, "r²SCAN-D4": 9.67, "B2GP-PLYP-D3(BJ)": 10.07}], "agreement": {"margin": 0.05, "all methods": {"on_each_member's_sign": {"agree": 8, "disagree": 0}, "on_each_pair's_order": {"agree": 22, "disagree": 2, "too_close_to_tell": 4}}, "PBE0-D3(BJ) against ωB97M-V": {"on_each_member's_sign": {"agree": 8, "disagree": 0}, "on_each_pair's_order": {"agree": 26, "disagree": 0, "too_close_to_tell": 2}, "mean_difference": -0.315, "mean_absolute_difference_as_percent_of_the_mean_size": 3.0, "mean_absolute_difference_in_changes_between_members_as_percent_of_their_mean_size": 16.6}, "r²SCAN-D4 against ωB97M-V": {"on_each_member's_sign": {"agree": 8, "disagree": 0}, "on_each_pair's_order": {"agree": 22, "disagree": 1, "too_close_to_tell": 5}, "mean_difference": -0.589, "mean_absolute_difference_as_percent_of_the_mean_size": 5.5, "mean_absolute_difference_in_changes_between_members_as_percent_of_their_mean_size": 33.3}, "B2GP-PLYP-D3(BJ) against ωB97M-V": {"on_each_member's_sign": {"agree": 8, "disagree": 0}, "on_each_pair's_order": {"agree": 24, "disagree": 2, "too_close_to_tell": 2}, "mean_difference": 0.1, "mean_absolute_difference_as_percent_of_the_mean_size": 2.0, "mean_absolute_difference_in_changes_between_members_as_percent_of_their_mean_size": 68.6}, "CCSD(T) against ωB97M-V": {"on_each_member's_sign": {"agree": 2, "disagree": 0}, "on_each_pair's_order": {"agree": 1, "disagree": 0}, "mean_difference": 0.075, "mean_absolute_difference_as_percent_of_the_mean_size": 1.0, "mean_absolute_difference_in_changes_between_members_as_percent_of_their_mean_size": 18.6}}}, {"quantity": "the adiabatic ionisation energy, in eV", "methods_and_checks": ["Single points in PySCF, in a triple-zeta basis with diffuse functions (quadruple zeta for CCSD(T)), on ωB97X-D3(BJ) structures, with a shared spin–orbit shift and, unless the value is vertical, zero-point energy. A member may never have been made. Each ion has the lowest form that any start reached. Other isomers weren't searched for, and may lie lower. The check that follows covers only the members that are marked as within it. On 23 measured adiabatic ionisation energies of transition metals' compounds (small oxides, carbonyls, Cp compounds and three monofluorides), ωB97M-V is off by a mean of 0.22 eV (2.9%), which passes the limit of 5% that was set beforehand, as do its trends."], "members": [{"member": "MoO2Cl2(AsH3) (L = AsH3, arsine)", "note": "MoO2Cl2(AsH3)⁺ has 1 stretched or broken Mo–As bond (3.75 Å). Without the long bond, its pieces are MoO2Cl2 (Hirshfeld charge +0.29) and AsH3 (Hirshfeld charge +0.71). They share the spin, and are closest at O and As (2.31 Å). DFT tends to favour such a sharing of the charge falsely. So this value isn't comparable with an intact ion's.", "ωB97M-V": 9.06, "PBE0-D3(BJ)": 8.96, "r²SCAN-D4": 8.87, "B2GP-PLYP-D3(BJ)": 9.16, "CCSD(T)": 9.16}, {"member": "MoO2Cl2(NHMe2) (L = NHMe2, dimethylamine)", "note": "MoO2Cl2(NHMe2)⁺ has 1 stretched or broken Mo–N bond (4.19 Å). Without the long bond, its pieces are MoO2Cl2 (Hirshfeld charge +0.14) and C2H7N (Hirshfeld charge +0.86). So this value isn't comparable with an intact ion's.", "ωB97M-V": 8.6, "PBE0-D3(BJ)": 8.35, "r²SCAN-D4": 8.27, "B2GP-PLYP-D3(BJ)": 8.66}, {"member": "MoO2Cl2(NMe3) (L = NMe3, trimethylamine)", "note": "MoO2Cl2(NMe3)⁺ has 1 stretched or broken Mo–N bond (3.98 Å). Without the long bond, its pieces are MoO2Cl2 (Hirshfeld charge +0.08) and C3H9N (Hirshfeld charge +0.92). So this value isn't comparable with an intact ion's.", "ωB97M-V": 8.24, "PBE0-D3(BJ)": 8.01, "r²SCAN-D4": 7.91, "B2GP-PLYP-D3(BJ)": 8.32}, {"member": "MoO2Cl2(py) (L = py, pyridine)", "note": "MoO2Cl2(py)⁺ has 1 new O–N contact at a bonding distance (1.36 Å). So this value isn't comparable with an intact ion's.", "ωB97M-V": 9.16, "PBE0-D3(BJ)": 9.09, "r²SCAN-D4": 9.35, "B2GP-PLYP-D3(BJ)": 9.74}, {"member": "MoO2Cl2(OH2) (L = OH2, aqua)", "ωB97M-V": 10.41, "PBE0-D3(BJ)": 10.29, "r²SCAN-D4": 10.29, "B2GP-PLYP-D3(BJ)": 10.39, "CCSD(T)": 10.48}, {"member": "MoO2Cl2(OMe2) (L = OMe2, dimethyl ether)", "note": "MoO2Cl2(OMe2)⁺ has 1 stretched or broken Mo–O bond (3.88 Å). Without the long bond, its pieces are MoO2Cl2 (Hirshfeld charge +0.15) and C2H6O (Hirshfeld charge +0.85). So this value isn't comparable with an intact ion's.", "ωB97M-V": 9.79, "PBE0-D3(BJ)": 9.47, "r²SCAN-D4": 9.3, "B2GP-PLYP-D3(BJ)": 9.92}, {"member": "MoO2Cl2(thf) (L = thf, tetrahydrofuran)", "note": "MoO2Cl2(thf)⁺ has 1 stretched or broken Mo–O bond (3.98 Å). Without the long bond, its pieces are MoO2Cl2 (Hirshfeld charge +0.12) and C4H8O (Hirshfeld charge +0.88). So this value isn't comparable with an intact ion's.", "ωB97M-V": 9.38, "PBE0-D3(BJ)": 9.06, "r²SCAN-D4": 8.9, "B2GP-PLYP-D3(BJ)": 9.52}, {"member": "MoO2Cl2(SMe2) (L = SMe2, dimethyl sulfide)", "note": "MoO2Cl2(SMe2)⁺ has 1 new O–S contact at a bonding distance (1.58 Å). So this value isn't comparable with an intact ion's.", "ωB97M-V": 8.28, "PBE0-D3(BJ)": 8.33, "r²SCAN-D4": 8.54, "B2GP-PLYP-D3(BJ)": 8.86}], "agreement": {"margin": 0.05, "all methods": {"on_each_member's_sign": {"agree": 8, "disagree": 0}, "on_each_pair's_order": {"agree": 23, "disagree": 2, "too_close_to_tell": 3}}, "PBE0-D3(BJ) against ωB97M-V": {"on_each_member's_sign": {"agree": 8, "disagree": 0}, "on_each_pair's_order": {"agree": 25, "disagree": 0, "too_close_to_tell": 3}, "mean_difference": -0.17, "mean_absolute_difference_as_percent_of_the_mean_size": 2.0, "mean_absolute_difference_in_changes_between_members_as_percent_of_their_mean_size": 17.5}, "r²SCAN-D4 against ωB97M-V": {"on_each_member's_sign": {"agree": 8, "disagree": 0}, "on_each_pair's_order": {"agree": 23, "disagree": 2, "too_close_to_tell": 3}, "mean_difference": -0.186, "mean_absolute_difference_as_percent_of_the_mean_size": 3.3, "mean_absolute_difference_in_changes_between_members_as_percent_of_their_mean_size": 37.2}, "B2GP-PLYP-D3(BJ) against ωB97M-V": {"on_each_member's_sign": {"agree": 8, "disagree": 0}, "on_each_pair's_order": {"agree": 25, "disagree": 2, "too_close_to_tell": 1}, "mean_difference": 0.206, "mean_absolute_difference_as_percent_of_the_mean_size": 2.3, "mean_absolute_difference_in_changes_between_members_as_percent_of_their_mean_size": 27.8}, "CCSD(T) against ωB97M-V": {"on_each_member's_sign": {"agree": 2, "disagree": 0}, "on_each_pair's_order": {"agree": 1, "disagree": 0}, "mean_difference": 0.085, "mean_absolute_difference_as_percent_of_the_mean_size": 0.9, "mean_absolute_difference_in_changes_between_members_as_percent_of_their_mean_size": 2.2}}}, {"quantity": "the adiabatic electron affinity, in eV", "methods_and_checks": ["Single points in PySCF, in a triple-zeta basis with diffuse functions (quadruple zeta for CCSD(T)), on ωB97X-D3(BJ) structures, with a shared spin–orbit shift and, unless the value is vertical, zero-point energy. A member may never have been made. Each ion has the lowest form that any start reached. Other isomers weren't searched for, and may lie lower. The check that follows covers only the members that are marked as within it. On 36 measured adiabatic electron affinities of transition metals' compounds (mostly oxides and carbonyls, with only two halides), ωB97M-V is off by a mean of 0.20 eV (9.8%), which passes the limit of 12% that was set beforehand, as do its trends."], "members": [{"member": "MoO2Cl2(AsH3) (L = AsH3, arsine)", "note": "MoO2Cl2(AsH3)⁻ has 1 stretched or broken Mo–As bond (3.90 Å). Without the long bond, its pieces are MoO2Cl2 (Hirshfeld charge -0.94) and AsH3 (Hirshfeld charge -0.06). So this value isn't comparable with an intact ion's.", "ωB97M-V": 2.9, "PBE0-D3(BJ)": 2.66, "r²SCAN-D4": 2.53, "B2GP-PLYP-D3(BJ)": 2.32, "CCSD(T)": 2.64}, {"member": "MoO2Cl2(NHMe2) (L = NHMe2, dimethylamine)", "ωB97M-V": 2.33, "PBE0-D3(BJ)": 2.15, "r²SCAN-D4": 2.0, "B2GP-PLYP-D3(BJ)": 1.91}, {"member": "MoO2Cl2(NMe3) (L = NMe3, trimethylamine)", "ωB97M-V": 2.41, "PBE0-D3(BJ)": 2.22, "r²SCAN-D4": 2.06, "B2GP-PLYP-D3(BJ)": 1.97}, {"member": "MoO2Cl2(py) (L = py, pyridine)", "ωB97M-V": 2.32, "PBE0-D3(BJ)": 2.16, "r²SCAN-D4": 2.09, "B2GP-PLYP-D3(BJ)": 1.9}, {"member": "MoO2Cl2(OH2) (L = OH2, aqua)", "note": "MoO2Cl2(OH2)⁻ has 1 stretched or broken Mo–O bond (3.60 Å). Without the long bond, its pieces are MoO2Cl2 (Hirshfeld charge -0.90) and OH2 (Hirshfeld charge -0.10). So this value isn't comparable with an intact ion's.", "ωB97M-V": 2.83, "PBE0-D3(BJ)": 2.71, "r²SCAN-D4": 2.5, "B2GP-PLYP-D3(BJ)": 2.41, "CCSD(T)": 2.59}, {"member": "MoO2Cl2(OMe2) (L = OMe2, dimethyl ether)", "note": "MoO2Cl2(OMe2)⁻ has 1 stretched or broken Mo–O bond (4.84 Å). Without the long bond, its pieces are MoO2Cl2 (Hirshfeld charge -0.90) and C2H6O (Hirshfeld charge -0.10). So this value isn't comparable with an intact ion's.", "ωB97M-V": 2.55, "PBE0-D3(BJ)": 2.44, "r²SCAN-D4": 2.21, "B2GP-PLYP-D3(BJ)": 2.09}, {"member": "MoO2Cl2(thf) (L = thf, tetrahydrofuran)", "note": "MoO2Cl2(thf)⁻ has 1 stretched or broken Mo–O bond (5.15 Å). Without the long bond, its pieces are MoO2Cl2 (Hirshfeld charge -0.86) and C4H8O (Hirshfeld charge -0.14). So this value isn't comparable with an intact ion's.", "ωB97M-V": 2.54, "PBE0-D3(BJ)": 2.41, "r²SCAN-D4": 2.19, "B2GP-PLYP-D3(BJ)": 2.06}, {"member": "MoO2Cl2(SMe2) (L = SMe2, dimethyl sulfide)", "note": "MoO2Cl2(SMe2)⁻ has 1 stretched or broken Mo–S bond (5.09 Å). Without the long bond, its pieces are MoO2Cl2 (Hirshfeld charge -0.89) and C2H6S (Hirshfeld charge -0.11). So this value isn't comparable with an intact ion's.", "ωB97M-V": 2.55, "PBE0-D3(BJ)": 2.31, "r²SCAN-D4": 2.13, "B2GP-PLYP-D3(BJ)": 2.01}], "agreement": {"margin": 0.05, "all methods": {"on_each_member's_sign": {"agree": 8, "disagree": 0}, "on_each_pair's_order": {"agree": 20, "disagree": 1, "too_close_to_tell": 7}}, "PBE0-D3(BJ) against ωB97M-V": {"on_each_member's_sign": {"agree": 8, "disagree": 0}, "on_each_pair's_order": {"agree": 23, "disagree": 0, "too_close_to_tell": 5}, "mean_difference": -0.171, "mean_absolute_difference_as_percent_of_the_mean_size": 6.7, "mean_absolute_difference_in_changes_between_members_as_percent_of_their_mean_size": 24.5}, "r²SCAN-D4 against ωB97M-V": {"on_each_member's_sign": {"agree": 8, "disagree": 0}, "on_each_pair's_order": {"agree": 21, "disagree": 0, "too_close_to_tell": 7}, "mean_difference": -0.34, "mean_absolute_difference_as_percent_of_the_mean_size": 13.3, "mean_absolute_difference_in_changes_between_members_as_percent_of_their_mean_size": 22.9}, "B2GP-PLYP-D3(BJ) against ωB97M-V": {"on_each_member's_sign": {"agree": 8, "disagree": 0}, "on_each_pair's_order": {"agree": 22, "disagree": 1, "too_close_to_tell": 5}, "mean_difference": -0.47, "mean_absolute_difference_as_percent_of_the_mean_size": 18.4, "mean_absolute_difference_in_changes_between_members_as_percent_of_their_mean_size": 27.5}, "CCSD(T) against ωB97M-V": {"on_each_member's_sign": {"agree": 2, "disagree": 0}, "on_each_pair's_order": {"agree": 0, "disagree": 0, "too_close_to_tell": 1}, "mean_difference": -0.25, "mean_absolute_difference_as_percent_of_the_mean_size": 8.7, "mean_absolute_difference_in_changes_between_members_as_percent_of_their_mean_size": 28.6}}}, {"quantity": "the peak of the total cross section for ionisation by electrons, in Å²", "methods_and_checks": ["The binary-encounter-Bethe (BEB) model, on PySCF's Hartree–Fock orbitals with its threshold moved to DFT's ionisation energy, or on G₀W₀'s levels from ωB97X-D3(BJ). Both have core potentials beyond Ne. On 1 measured peak cross section of a transition metal's compound, BEB on Hartree–Fock's levels is off by 0.30 Å² (2.0%), but that is too few to judge."], "members": [{"member": "MoO2Cl2(AsH3) (L = AsH3, arsine)", "BEB on Hartree–Fock's levels": 16.1, "BEB on G₀W₀'s levels": 18.9}, {"member": "MoO2Cl2(NHMe2) (L = NHMe2, dimethylamine)", "BEB on Hartree–Fock's levels": 19.3, "BEB on G₀W₀'s levels": 22.6}, {"member": "MoO2Cl2(NMe3) (L = NMe3, trimethylamine)", "BEB on Hartree–Fock's levels": 21.6, "BEB on G₀W₀'s levels": 25.3}, {"member": "MoO2Cl2(py) (L = py, pyridine)", "BEB on Hartree–Fock's levels": 23.1, "BEB on G₀W₀'s levels": 27.1}, {"member": "MoO2Cl2(OH2) (L = OH2, aqua)", "BEB on Hartree–Fock's levels": 13.9, "BEB on G₀W₀'s levels": 16.2}, {"member": "MoO2Cl2(OMe2) (L = OMe2, dimethyl ether)", "BEB on Hartree–Fock's levels": 18.4, "BEB on G₀W₀'s levels": 21.5}, {"member": "MoO2Cl2(thf) (L = thf, tetrahydrofuran)", "BEB on Hartree–Fock's levels": 22.3, "BEB on G₀W₀'s levels": 26.1}, {"member": "MoO2Cl2(SMe2) (L = SMe2, dimethyl sulfide)", "BEB on Hartree–Fock's levels": 20.5, "BEB on G₀W₀'s levels": 24.1}], "agreement": {"BEB on G₀W₀'s levels against BEB on Hartree–Fock's levels": {"on_each_member's_sign": {"agree": 8, "disagree": 0}, "on_each_pair's_order": {"agree": 28, "disagree": 0}, "mean_difference": 3.33, "mean_absolute_difference_as_percent_of_the_mean_size": 17.1, "mean_absolute_difference_in_changes_between_members_as_percent_of_their_mean_size": 17.9}}}, {"quantity": "the mean static electronic polarisability, in Å³", "methods_and_checks": ["ωB97M-V without its VV10 term, in PySCF, with all electrons in x2c-TZVPPall and diffuse functions. The polarisability is the electronic part alone, from the dipole in small static fields. The check that follows covers only the members that are marked as within it. On 16 measured polarisabilities (of hydrides, halides, three metallocenes and OsO4), ωB97M-V is off by a mean of 0.31 Å³ (3.6%), which passes the limit of 6% that was set beforehand, as do its trends."], "members": [{"member": "MoO2Cl2(AsH3) (L = AsH3, arsine)", "ωB97M-V": 16.0}, {"member": "MoO2Cl2(NHMe2) (L = NHMe2, dimethylamine)", "ωB97M-V": 16.3}, {"member": "MoO2Cl2(NMe3) (L = NMe3, trimethylamine)", "ωB97M-V": 18.1}, {"member": "MoO2Cl2(py) (L = py, pyridine)", "ωB97M-V": 20.7}, {"member": "MoO2Cl2(OH2) (L = OH2, aqua)", "ωB97M-V": 12.0}, {"member": "MoO2Cl2(OMe2) (L = OMe2, dimethyl ether)", "ωB97M-V": 15.4}, {"member": "MoO2Cl2(thf) (L = thf, tetrahydrofuran)", "ωB97M-V": 18.2}, {"member": "MoO2Cl2(SMe2) (L = SMe2, dimethyl sulfide)", "ωB97M-V": 18.4}]}]}